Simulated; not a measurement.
{"formula": "CuSn", "space_group": "P6_3/mmc", "property": "Mössbauer parameters", "of": {"nucleus": "119Sn"}, "method": {"name": "r²SCAN", "program": "dft", "known_error": "In our tests its isomer shifts missed 27 measured ones by 0.12 mm/s on average, and its splittings were typically a quarter off, and too large for tin(II)."}, "notes": ["The parameters are for atoms at rest. The splitting has the sign of eQVzz, for the excited nucleus's tabulated quadrupole moment Q of −132 mb (Stone, IAEA, INDC(NDS)-0833, 2021).", "The isomer shift is against CaSnO₃ or SnO₂, from the density at the nucleus by a straight line that is fitted to measured shifts. How well it ranks similar crystals hasn't been tested.", "Spin–orbit coupling is left out, which can move the gradients at and beside Sn. In our tests it moved some heavy elements' by next to nothing, and Bi's in Bi₂Se₃ by over half.", "The remaining notes are on the crystal's structure and ground state.", "r²SCAN puts grey tin, the reference for Sn, about 0.1 eV per atom too far below white tin, the metal (against the real difference in Mehl et al., arXiv:2010.07168). So a metal's formation energy can be about 0.1 eV too high for each Sn atom, as our fit to measured intermetallics also finds, with a wide scatter. That changes its energy above the hull only where elemental Sn is a competing phase."], "values": {"sites": {"Sn": {"isomer_shift_mm_per_s": 2.1, "quadrupole_splitting_mm_per_s": -0.59, "Vzz_1e21_V_per_m2": 7.11, "asymmetry": 0, "Vzz_axis": "along c"}}}, "structure": {"cell": {"a": 4.135, "c": 5.021}, "sites": [["Cu", "2a", 0, 0, 0], ["Sn", "2c", "1/3", "2/3", 0.25]], "relaxed_in": "r²SCAN", "starting_structure": "a calculated one from the Materials Project"}, "ground_state": {"method": "r²SCAN", "program": "dft", "energy_above_hull_meV_per_atom": 11, "magnetic_order": "none"}, "notes_on_the_results": {"notes": ["By Löwdin's projections, Sn's valence shell holds 1.61 s and 2.83 p electrons, of which the p orbital along the axis of Vzz holds 0.87 electrons, and the two across it 0.98 each on average. These counts move charge from anions to cations, so they compare only between sites with like neighbours, and to about 0.03 electron. So small an imbalance says little about the gradient. In a few test crystals an s electron was worth about +3.6 mm/s of shift, and a p electron −0.4."]}, "run_times": {"this_property": ["r²SCAN single point with electric field gradients (4 atoms, 16,038 k-points): 15 s on 16 vCPUs (AMD EPYC).", "r²SCAN single point with electric field gradients (4 atoms, 6,400 k-points): 10 s on 4 vCPUs (AMD EPYC).", "r²SCAN single point (4 atoms, 3,328 k-points): 9 s on 4 vCPUs (AMD EPYC).", "Together these used 5.3 vCPU-minutes."]}}